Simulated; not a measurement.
{"formula": "MgAg3Al2", "space_group": "P6_3/mmc", "property": "plasma frequency and Fermi velocity", "method": {"name": "r²SCAN", "program": "The DFT code and BoltzTraP2 26.3.1", "known_error": "In our tests on 28 metals, its plasma frequencies missed the measured ones by 13% in the median and were mostly too high, most of all in the magnets Fe and FeSn, at 1.7 and 2.6 times the measured."}, "notes": ["BoltzTraP2 interpolated the bands from 595 irreducible k-points. The sums over the Fermi surface are at 300 K, without spin–orbit coupling. The plasma frequency is Drude's, unscreened. All electrons are taken to have one mean free path λ, which isn't calculated. Correlations that make electrons heavier are left out."], "values": {"plasma_frequency_eV": 6.86, "rms_fermi_velocity_1e5_m_per_s": 10.6, "resistivity_times_mean_free_path_1e-16_ohm_m2": 11.7, "lowest_plasma_frequency_eV": 6.76, "highest_plasma_frequency_eV": 6.91, "resistivity_times_mean_free_path_along_best_axis_1e-16_ohm_m2": 11.7, "resistivity_times_mean_free_path_along_worst_axis_1e-16_ohm_m2": 11.7}, "structure": {"cell": {"a": 4.541, "c": 11.54}, "sites": [["Mg", "2b", 0, 0, 0.25], ["Ag", "2a", 0, 0, 0], ["Ag", "4f", "1/3", "2/3", 0.1258], ["Al", "4f", "1/3", "2/3", 0.6136]], "relaxed_in": "r²SCAN", "starting_structure": "a calculated one from the Alexandria database"}, "ground_state": {"method": "r²SCAN", "program": "dft", "energy_above_hull_meV_per_atom": 62, "magnetic_order": "none"}, "notes_on_the_results": {"notes": ["The plasma frequency is 6.91 eV in the ab plane and 6.76 along c, with a root mean square of 6.86. On their own k-mesh, these sums have 0.27 states per eV and atom at the Fermi level."]}, "run_times": {"this_property": ["r²SCAN single point with band energies (12 atoms, 324 k-points, bands at 42 k-points): 25 s on 4 vCPUs (Intel Xeon).", "r²SCAN single point with band energies, 6 runs (12 atoms, 324 k-points): from 14 s to 45 s (both of those: bands at 320 k-points) on 16 vCPUs (Intel Xeon), summing to 2.5 min.", "BoltzTraP2, band interpolation and Boltzmann transport, 4 runs (12 atoms, 9 bands): from 20 s (42 irreducible k-points) to 25 s (108 irreducible k-points) on 4 vCPUs (AMD EPYC), summing to 90 s.", "Together these used 47 vCPU-minutes."]}}